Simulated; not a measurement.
{"formula": "CuAu4Al2", "space_group": "R-3m", "property": "Mössbauer parameters", "of": {"nucleus": "197Au"}, "method": {"name": "r²SCAN", "program": "dft", "known_error": "Those of linear gold(I) were 11 to 38% too small, and those of square-planar gold(III) up to 1.9 mm/s off, most of all where the measured one is near zero."}, "notes": ["Spin–orbit coupling is left out, which can move the gradients at and beside Au. In our tests it moved some heavy elements' by next to nothing, and Bi's in Bi₂Se₃ by over half.", "The line was fitted to shifts from −1.47 to +2.45 mm/s, so one outside that range may be further off."], "values": {"sites": {"Au1": {"isomer_shift_mm_per_s": null, "quadrupole_splitting_mm_per_s": -1.02, "Vzz_1e21_V_per_m2": -9.62, "asymmetry": 0, "Vzz_axis": "along c (along its bonds to Al and Cu)"}, "Au2": {"isomer_shift_mm_per_s": null, "quadrupole_splitting_mm_per_s": 1.31, "Vzz_1e21_V_per_m2": 12.3, "asymmetry": 0, "Vzz_axis": "along c (towards a neighbouring Al)"}}}, "structure": {"cell": {"a": 4.355, "c": 21.025}, "sites": [["Cu", "3a", 0, 0, 0], ["Au", "6c", 0, 0, 0.1288], ["Au", "6c", 0, 0, 0.382], ["Al", "6c", 0, 0, 0.2523]], "relaxed_in": "r²SCAN", "starting_structure": "a calculated one from the Alexandria database"}, "ground_state": {"method": "r²SCAN", "program": "dft", "energy_above_hull_meV_per_atom": 0, "magnetic_order": "none"}, "notes_on_the_results": {"notes": ["The parameters are for atoms at rest. Velocities are for the γ ray of 77.3 keV. The splitting has the sign of eQVzz, for the ground level's tabulated quadrupole moment Q of +547 mb (Stone, IAEA, INDC(NDS)-0833, 2021). A site's number counts its element's sites in the structure's order.", "At Au1 the isomer shift comes out as +2.14 mm/s.", "At Au2 the isomer shift comes out as +3.33 mm/s.", "By Löwdin's projections in the DFT code, Au1's d orbitals hold 9.66 electrons, and dxy + dx²−y² − (dxz + dyz)/2 − dz² is +0.03, with z along the axis of Vzz; Au2's d orbitals hold 9.66 electrons, and dxy + dx²−y² − (dxz + dyz)/2 − dz² is −0.04, with z along the axis of Vzz. These counts move charge from anions to cations, so they compare only between sites with like neighbours, and to about 0.03 electron. A positive imbalance makes Vzz more positive, but uneven p orbitals, which aren't counted, often outweigh it.", "The isomer shift is against a source in Pt, from the density at the nucleus by a straight line that is fitted to the measured shifts of 12 sites. It misses those by nearly a fifth of their range, so the shift isn't given as a value."]}, "run_times": {"this_property": ["r²SCAN single point with electric field gradients (7 atoms, 4,000 k-points): 46 s on 4 vCPUs (Intel Xeon).", "r²SCAN single point with electric field gradients on a coarser k-mesh as a check (7 atoms, 1,728 k-points): 13 s on 4 vCPUs (Intel Xeon).", "r²SCAN single point (7 atoms, 864 k-points): 23 s on 4 vCPUs (AMD EPYC).", "Together these used 5.5 vCPU-minutes."]}}